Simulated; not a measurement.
{"formula": "Pt3Au2In8", "space_group": "Cmmm", "property": "Bader charges", "method": {"name": "r²SCAN, with Bader's analysis of the density", "program": "our DFT code", "known_error": "In our tests on over 100 crystals, our DFT code's and VASP's mean charges of an element differed by 0.01 e in the median, and by about 0.3 e at most, in perchlorates, where our DFT code's match a calculation with all the electrons."}, "notes": ["Sites are numbered by element in the order of the structure's list, and are given only where an element's atoms differ by 0.05 e or more.", "A Bader charge is not an oxidation state: in a salt it's usually smaller, and in an alloy it also counts how the atoms share the space.", "Our own script averages the atoms' charges, and gives any maximum of the density on a bond between two like atoms of a non-metal or metalloid to those atoms.", "Electrons between the atoms, as in an electride, count as an atom's unless the density has a maximum there.", "The values leave out spin–orbit coupling."], "values": {"mean_charges_e": {"Pt": -1.11, "Au": -1.05, "In": 0.68}, "charges_of_unlike_sites_e": {"Pt1": -0.83, "Pt2": -1.24}, "mean_basin_volumes_Å3": {"Pt": 23.4, "Au": 25.3, "In": 19.6}}, "structure": {"cell": {"a": 9.245, "b": 13.057, "c": 4.607}, "sites": [["Pt", "2a", 0, 0, 0], ["Pt", "4h", 0.2536, 0, 0.5], ["Au", "4i", 0, 0.254, 0], ["In", "4j", 0, 0.1264, 0.5], ["In", "4j", 0, 0.3798, 0.5], ["In", "8p", 0.246, 0.3768, 0]], "relaxed_in": "r²SCAN", "starting_structure": "a calculated one from the Alexandria database"}, "ground_state": {"method": "r²SCAN", "program": "our DFT code", "energy_above_hull_meV_per_atom": 84, "magnetic_order": "none"}, "run_times": {"this_property": ["Our DFT code, r²SCAN single point with Bader charges (13 atoms, 324 k-points): 11 s on 16 vCPUs (AMD EPYC)."]}}